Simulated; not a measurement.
{"formula": "Ti2Ni2Ir2ZnAl", "space_group": "P-4m2", "property": "surface energy and work function", "of": {"face": "(1 0 0)", "terminations": ["TiNiIrAl, with TiNiIrZn at 1.98 Å beneath it as cut", "TiNiIrZn, with TiNiIrAl at 1.98 Å beneath it as cut"]}, "method": {"name": "r²SCAN on a slab", "program": "dft", "known_error": "In our r²SCAN tests, work functions were 0.2 eV too low on average and up to 0.7 (37 faces of 16 crystals), and five elements' mean surface energies within 21% of measurement; compounds' are untested."}, "notes": ["The slab has no spin, so any moment that Ni would take up at the face is left out.", "The surface stress is rough: in our test on one face of a metal, it went from 0.8 to 1.9 N/m with the mesh and the thickness.", "The slab's two sides differ, so its energy and stress are their means, and any pair of numbers is in the order of the terminations.", "The slab is bare and stoichiometric. A learned potential (PET-OMat) chose its cut and starting positions, from which r²SCAN relaxed it, with its middle held. A reconstruction may have been missed, and no other thickness was tried.", "The values leave out spin–orbit coupling."], "caution": "The crystal's structure or ground state is in some doubt; see the notes after the results.", "values": {"mean_surface_energy_J_per_m2": 2.37, "work_function_eV": [4.5, 4.39], "mean_tensile_surface_stress_averaged_over_directions_N_per_m": 4.2, "outer_atoms_move_out_from_slab_middle_A": [{"Ti": 0.02, "Ni": -0.16, "Ir": -0.08, "Al": 0.18}, {"Ti": 0.1, "Ni": -0.2, "Ir": -0.12, "Zn": 0.15}]}, "structure": {"cell": {"a": 3.962, "c": 6.818}, "sites": [["Ti", "1a", 0, 0, 0], ["Ti", "1c", 0.5, 0.5, 0.5], ["Ni", "2g", 0, 0.5, 0.2488], ["Ir", "2g", 0, 0.5, 0.7437], ["Zn", "1b", 0.5, 0.5, 0], ["Al", "1d", 0, 0, 0.5]], "relaxed_in": "r²SCAN", "starting_structure": "a calculated one from the Open Quantum Materials Database", "slab": {"atoms": 24, "thickness_A": 11.9, "surface_cell": {"a": 3.96, "b": 6.82, "gamma": 90.0}}}, "ground_state": {"method": "r²SCAN", "program": "dft", "energy_above_hull_meV_per_atom": 11, "magnetic_order": "none"}, "notes_on_the_results": {"notes": ["The cut breaks 14.8 Ni–Ir (2.80 Å), 7.4 Ti–Al (2.80 Å), 7.4 Ti–Ir (2.59 to 2.64 Å), 7.4 Ti–Ni (2.61 to 2.62 Å), 7.4 Ti–Zn (2.80 Å), 3.7 Ir–Al (2.59 Å), 3.7 Ir–Zn (2.64 Å), 3.7 Ni–Al (2.62 Å) and 3.7 Ni–Zn (2.61 Å) bonds per nm², for the two new faces together.", "The remaining notes are on the crystal's structure and ground state.", "The crystal's relaxation moved far from the starting structure."]}, "run_times": {"this_property": ["The learned potential PET-OMat, first guess at the structure, which DFT may not use (8 atoms): 9 s on 4 vCPUs (AMD EPYC).", "The learned potential PET-OMat, screening and relaxations of candidate slabs, 3 runs (at most 112 atoms): from 21 s (1 face) to 2.8 min (13 faces) on 16 vCPUs (AMD EPYC), summing to 3.9 min.", "r²SCAN relaxation in a fixed cell, 4 runs (cell with vacuum): from 21 s (16 atoms, 100 k-points, 5 steps) to 1.8 min (32 atoms, 49 k-points, 5 steps) on 16 vCPUs, summing to 4.2 min.", "r²SCAN single point, 5 runs: from 27 s (16 atoms, 196 k-points, cell with vacuum) to 1.8 min (16 atoms, 10×10×10 k-mesh) on 16 vCPUs, summing to 5.6 min.", "r²SCAN single point, 3 runs (8 atoms): from 36 s (1,960 k-points) to 2.7 min (2,100 k-points) on 4 vCPUs, summing to 5.0 min.", "Together these used 4.0 vCPU-hours.", "These runs were for 4 cuts of its faces together."]}}